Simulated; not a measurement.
{"formula": "Y4Pt2Zn", "space_group": "R-3m", "property": "optical response and colour of a metal", "method": {"name": "r²SCAN", "program": "dft", "known_error": "In our tests on 21 metals, its reflectance near 633 nm missed the measured one by 4 percentage points in the median, but by 19 to 28 in copper, TiN and AuAl₂, and in an earlier test by 38 in VN."}, "notes": ["The spectrum is that of independent particles, without local fields or spin–orbit coupling. The free electrons' damping isn't calculated, but taken as 0.1 eV. The transitions between bands are smeared by 0.1 eV, and their lifetimes, which would smooth peaks and dips, are left out.", "A reflectance is a flat surface's at normal incidence, and the colour is that of its mirror reflection in daylight. They and ε are means over polarisations. The film is free-standing and has that mean ε, and the sunlight is AM1.5G. The sphere is far smaller than the wavelength, and a value for a range is a mean over photon energy.", "The lowest plasmon is taken as the first energy at which ε₁ rises through zero with an ε₂ under 2, or under 5 if that zero is sharp. The strongest peak of energy loss can lie far higher. Over 8 eV ε₁ often grazes zero, so the plasmon can be many eV wide, and another zero could have counted. Its energy hasn't been tested against measurement."], "values": {"unscreened_plasma_energy_of_free_electrons_eV": 3.46, "least_unscreened_plasma_energy_over_polarisations_eV": 3.39, "polarisation_of_plasmon_and_onset": "none, as they are those of the mean ε", "lowest_plasmon_eV": 12.19, "interband_onset_eV": null, "reflectance_percent": {"450 nm": 30, "550 nm": 47, "633 nm": 58, "650 nm": 59}, "permittivity_at_633_nm": {"ε1": -5.7, "ε2": 9.2}, "interband_ε2": {"0.5 eV": 77, "0.75 eV": 60, "1 eV": 32, "1.25 eV": 23, "1.5 eV": 15, "2 eV": 8.5, "3 eV": 4.7, "5 eV": 10}, "plasmonic_quality_−ε1/ε2_at_633_nm": 0.63, "colour_CIELAB": {"L*": 74, "a*": 4, "b*": 21, "C*": 21}, "sunlight_absorbed_by_an_opaque_piece_percent": 42, "daylight_through_a_10_nm_film_percent": 50, "width_of_hyperbolic_range_eV": 0.0, "absorption_of_a_small_sphere_in_water_um2_per_um3": {"400 to 700 nm": 31, "700 to 1350 nm": 6.6}, "mean_interband_ε2_from_800_to_2500_nm": 40}, "structure": {"cell": {"a": 4.91, "c": 24.081}, "sites": [["Y", "6c", 0, 0, 0.1268], ["Y", "6c", 0, 0, 0.3778], ["Pt", "6c", 0, 0, 0.2492], ["Zn", "3a", 0, 0, 0]], "relaxed_in": "r²SCAN", "starting_structure": "a calculated one from the Alexandria database"}, "ground_state": {"method": "r²SCAN", "program": "dft", "energy_above_hull_meV_per_atom": 46, "magnetic_order": "none"}, "notes_on_the_results": {"notes": ["The free electrons' plasma energy is 3.46 eV (3.4 across c and 3.6 along c). The mean ε₁ first rises through zero at 2.70 eV, but with an ε₂ of 5.4 that is too damped to count as a plasmon. The lowest zero that is sharp, or has little loss, is the plasmon at 12.19 eV.", "Up to 8 eV, the mean ε₂ of the transitions between bands has a local peak of 13 at 4.6 eV. It is already over 1 at 0.3 eV, the lowest energy that is looked at, so no onset is given. A clear window, in which it stays under 1 just above the plasmon, is looked for only where the plasmon lies under 5 eV.", "At 633 nm, depending on the polarisation, it reflects 56% across c and 64% along c, a contrast of 8 points.", "Between 0.5 and 5 eV, a small sphere of it in water absorbs with its most prominent peak at 2.64 eV, where its cross-section for each volume is 38 μm² per μm³ and ε is −0.38 + 5.0i. By 5 eV that cross-section has risen further, to 48. The sphere's plasmon needs ε₁ near −3.5 and a small ε₂."]}, "run_times": {"this_property": ["r²SCAN single point with independent-particle optics (7 atoms, 392 k-points, 125 bands, k·p interpolation between the k-points): 64 s on 4 vCPUs (AMD EPYC)."]}}